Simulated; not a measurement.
{"formula": "Rb3YPu2S6", "space_group": "C2/m", "property": "refractive index and optical absorption", "method": {"name": "r²SCAN+rVV10 by independent particles, moved to HSE06's gap, without excitons, local fields, phonons or spin–orbit coupling", "program": "dft", "known_error": "We have no test on magnets, and in our tests on 54 other crystals with direct gaps over 1.2 eV, it missed the refractive index measured below the gap by 3% on average."}, "notes": ["Spin–orbit coupling, which is left out, splits a partly filled f shell, and may change the gap and this spectrum markedly.", "The onsets share the error of HSE06's gap. We have no test on such magnets, and in our tests on four magnetic dioxides of actinides HSE06 missed the measured gap by 0.3 eV on average.", "The remaining notes are on the crystal's structure and ground state.", "A partly filled 5f shell has several states in r²SCAN, and a calculation can end in one that is up to 0.1 eV per atom above the lowest, with another gap and another ranking of the magnetic orders.", "r²SCAN puts the filled 5f levels of plutonium too high and the empty ones too low, so the real gap may be much wider than r²SCAN's.", "With spin–orbit coupling a gap in r²SCAN+rVV10 is usually too narrow, so it needn't be nearer the real one than the gap without.", "r²SCAN+rVV10 can choose the wrong magnetic order, or give one to a crystal that really has none."], "caution": "Some of these results are doubtful; see the notes after them.", "values": {"refractive_index_at_long_wavelengths": 2.12, "electronic_permittivity": 4.47, "refractive_index_at_589_nm": 2.21, "refractive_index_at_589_nm_by_polarisation": {"perpendicular to the ab plane": 2.07, "along a": 2.27, "along b": 2.29}, "birefringence_at_long_wavelengths": 0.164, "birefringence_at_589_nm": 0.226, "abbe_number": null, "onset_of_direct_absorption_at_1_per_μm_eV": 2.69, "onset_above_band_gap_eV": 0.05, "onset_of_direct_absorption_at_10_per_μm_eV": 3.43, "direct_absorption_at_589_nm_per_μm": 0, "efficiency_of_an_ideal_solar_cell_0.5_μm_thick_by_direct_absorption_percent": 7.9}, "structure": {"cell": {"a": 7.144, "b": 12.376, "c": 7.944, "beta": 107.38}, "sites": [["Rb", "2a", 0, 0, 0], ["Rb", "4g", 0, 0.3327, 0], ["Y", "2d", 0, 0.5, 0.5], ["Pu", "4h", 0, 0.1666, 0.5], ["S", "4i", 0.2369, 0, 0.695], ["S", "8j", 0.2292, 0.3359, 0.6948]], "relaxed_in": "r²SCAN+rVV10", "starting_structure": "a calculated one from the Alexandria database"}, "ground_state": {"method": "r²SCAN+rVV10", "program": "dft", "energy_above_hull_meV_per_atom": 0, "magnetic_order": "antiferromagnetic"}, "notes_on_the_results": {"notes": ["Every transition is moved up by 1.77 eV, which makes the least direct gap 2.68 eV, as in HSE06. The band gap in HSE06 is 2.65 eV, and without phonons nothing is absorbed between the two.", "The transition across r²SCAN+rVV10's least direct gap is forbidden or nearly so: its Kane energy 2|p|²/m is under 0.01 eV. The first transition at that point whose mean Kane energy is 1 eV or more lies 1.99 eV higher.", "Some polarisation reaches 1 per μm at 2.68 eV, and at 3.28 eV all of them do, a spread of 0.59 eV. The first polarisation lies along b and the last perpendicular to the ab plane, 90° apart. In between, the strongest absorption falls back to 1.4 per μm, at 2.78 eV.", "Up to 10 eV, the mean ε₂, smoothed by 0.1 eV, has a peak of 4.6 at 6.8 eV.", "The mean index rises by 0.1033 from 656 to 486 nm, for an Abbe number of 11.7, which doesn't count, since the crystal absorbs at or near those wavelengths.", "Sunlight (AM1.5G) offers 4.5 mA/cm² above the band gap of 2.65 eV, of which a film 500 nm thick on a mirror, with no reflection at its front, absorbs 3.7. With only the radiative loss of a perfect absorber with that gap, a film's efficiency would be 7.9%. That is as uncertain as the absorption near the edge.", "The shift exceeds the gap that it corrects, so the strength of the absorption near the edge is uncertain. Where that absorption is strong, the index is uncertain too, even at long wavelengths. In a magnet one shift for all transitions is crude, and those within an ion's own shell, which colour many such crystals, are missing. Its magnetic order, with its orbitals, has less symmetry than the given structure, and so adds to any difference between polarisations. Domains, or warmth, would average that part out. With Pu, spin–orbit coupling could lower the edge by anything from almost nothing to about 1.2 eV, and no value from this spectrum is corrected for that. If p, d or f levels of Pu form a band edge, spin–orbit coupling mixes them, which can brighten a weak or forbidden transition, though not one that parity forbids, and can shrink the spread between polarisations. r²SCAN+rVV10 misplaces the f levels of Pu, so the transitions from or to them are unreliable.", "The remaining notes are on the crystal's structure and ground state.", "The ground state's moments on plutonium are the spins alone, without the orbital moments that spin–orbit coupling brings. The real moments on plutonium, and their order, may be quite different, or they may vanish.", "In its magnetic order, a distortion shifts atoms by up to 0.02 Å, which is averaged out in the structure that is given.", "The ground state's band edges weren't searched for again with spin–orbit coupling, so its gap with that may be too wide."]}, "run_times": {"this_property": ["HSE06 single point with band energies, with its SCF unconverged, 2 runs (48 atoms, 4 k-points, bands at 6 k-points, spin-polarised): 6.8 to 17 min each on 32 vCPUs (Intel Xeon).", "PBEsol+U single point, 2 runs (48 atoms, 3 k-points, spin-polarised): 69 s to 16 min each on 4 vCPUs (Intel Xeon).", "PBEsol+U search for the lowest filling of the orbitals (48 atoms, 3 k-points, spin-polarised, light settings): 4.2 min on 16 vCPUs (Intel Xeon).", "HSE06 single point with band energies (48 atoms, 4 k-points, bands at 6 k-points, spin-polarised): 81 min on 32 vCPUs (Intel Xeon).", "r²SCAN+rVV10 single point with independent-particle optics, with its SCF unconverged, 2 runs (48 atoms, 48 k-points, spin-polarised): 16 min (1 k-point for the optics, 189 empty bands) and 16 min (353 empty bands) on 16 vCPUs (Intel Xeon).", "r²SCAN+rVV10 single point with independent-particle optics, 2 runs (48 atoms, 48 k-points, spin-polarised): 15 min (1 k-point for the optics, 189 empty bands) and 2.3 h (353 empty bands, k·p interpolation between the k-points) on 32 vCPUs.", "Together these used 148 vCPU-hours."]}}